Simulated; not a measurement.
{"formula": "Ba2Cu2ThSe5", "space_group": "C2/m", "property": "orbital make-up of the electronic states", "method": {"name": "r²SCAN+rVV10, with Löwdin's projections of the states", "program": "our DFT code", "known_error": "In our tests on 61 crystals, our DFT code and VASP agreed within 0.05 eV on a centre and 1 point on a share nine times in ten, but another choice of orbitals often changes a share by 10 to 60% of itself, and typically moves a centre by 0.1 eV, or by 0.3 for an early metal's d and 0.7 for a metal's p."}, "notes": ["Our DFT code projects the states on free atoms' orbitals, made orthogonal by Löwdin's method, and our own script averages over energy, so counts and shares are approximate.", "A shell's centre is the mean energy of the middle 80% of its filled states, over all its element's atoms, and its marks are the means around their 10% and 90% points. Its count includes its share of the bonds, so a formally empty shell has one too.", "Energies are from the valence-band top, and states are counted down to −12 eV, or −17 for Ba 5p, Th 6d and Se 4p. A shell may have gaps between its marks, so its centre is a mean and needn't be a level. Weight in a distant band can pull a mark far out, and the centre too.", "The shares of the highest filled and the lowest empty state are means over any states that are degenerate with them. Those within 0.3 eV can differ, since a flatter band nearby can outweigh that state.", "In reality the 5f states of Th are much changed by spin–orbit coupling and by correlation, which are left out, so their figures are only a rough guide.", "The rest of the states lies in shells that aren't named, such as most elements' outer s, or in no orbital, as between the atoms. Most metals' empty p shells aren't projected on, so their neighbours' counts and shares take in part of that weight.", "The empty d shell of Ba is projected on for the shares, and not for the counts.", "The d shells of Ba and Th are wide enough to take in part of the neighbours' states, so their weight in the filled states can be too high.", "The f shell of Th is empty in the free atom, so its count is mixed in from other states, and its weight in the filled states depends much on the projection.", "r²SCAN puts the empty f levels of Th too low, so their share of the lowest empty states can be too high.", "These states are calculated without spin–orbit coupling, which would split Ba 5p, Se 4p, Th 5f and Th 6d.", "The remaining notes are on the crystal's structure and ground state.", "r²SCAN+rVV10 puts Cu's and Ag's filled d levels too high, so such a compound's gap is typically 0.6 to 1.1 eV too narrow, and can close."], "values": {"filled_shells": {"Ba 5p": {"electrons_per_atom": 6.0, "centre_eV": -13.06, "lower_mark_eV": -13.8, "upper_mark_eV": -12.1}, "Cu 3d": {"electrons_per_atom": 9.8, "centre_eV": -1.96, "lower_mark_eV": -3.4, "upper_mark_eV": -0.8}, "Th 6d": {"electrons_per_atom": 2.4, "centre_eV": null, "lower_mark_eV": null, "upper_mark_eV": -1.3}, "Th 5f": {"electrons_per_atom": 0.6, "centre_eV": -1.83, "lower_mark_eV": -3.7, "upper_mark_eV": -0.5}, "Se 4p": {"electrons_per_atom": 5.0, "centre_eV": -2.79, "lower_mark_eV": -4.4, "upper_mark_eV": -0.8}}, "shares_within_0.3_eV_of_the_valence_band_top_percent": {"Se 4p": 50, "Cu 3d": 37, "Ba 5d": 4, "Th 5f": 3, "Th 6d": 3, "the rest": 4}, "shares_within_0.3_eV_of_the_conduction_band_bottom_percent": {"Th 6d": 53, "Ba 5d": 22, "Se 4p": 10, "Cu 3d": 4, "Th 5f": 3, "the rest": 8}, "shares_of_the_highest_filled_state_percent": {"Se 4p": 57, "Cu 3d": 36, "Th 5f": 3, "Ba 5d": 2, "the rest": 2}, "shares_of_the_lowest_empty_state_percent": {"Th 6d": 53, "Ba 5d": 27, "Se 4p": 7, "Cu 3d": 4, "the rest": 8}}, "structure": {"cell": {"a": 14.08, "b": 4.255, "c": 9.734, "beta": 115.63}, "sites": [["Ba", "4i", 0.1753, 0, 0.6928], ["Cu", "4i", 0.4482, 0, 0.7084], ["Th", "2a", 0, 0, 0], ["Se", "2d", 0, 0.5, 0.5], ["Se", "4i", 0.149, 0, 0.3165], ["Se", "4i", 0.3807, 0, 0.0652]], "relaxed_in": "r²SCAN+rVV10", "starting_structure": "a calculated one from the Open Quantum Materials Database"}, "ground_state": {"method": "r²SCAN+rVV10", "program": "our DFT code", "energy_above_hull_meV_per_atom": 0, "magnetic_order": "none"}, "notes_on_the_results": {"notes": ["Part of Th 6d lies far down, among the s bands, which pull its lower mark down to −12.1 eV, and can pull its centre too, which comes out at −4.07 eV, so neither is given as a value.", "The highest energy at which Ba 5p holds most of the states is −12.80 eV, with no empty range between that and the next filled states."]}, "run_times": {"this_property": ["Our DFT code, r²SCAN+rVV10 single point with density of states, 2 runs (10 atoms, 8×8×8 k-mesh, 14×14×14 k-mesh for the density of states): 1.8 to 1.9 min each on 16 vCPUs (AMD EPYC).", "Of these, the runs added for the analysis of the shells (methods run: r²SCAN+rVV10) used 30 vCPU-minutes.", "Of these, the runs added for the analysis of the band edges (methods run: r²SCAN+rVV10) used 29 vCPU-minutes.", "A calculation may also rest on runs that weren't added for it."]}}